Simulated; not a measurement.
{"formula": "Ba2BiIrO6", "space_group": "Fm-3m", "property": "magnetic ground state among collinear orders", "method": {"name": "r²SCAN", "program": "dft", "known_error": "On oxides and halides that come out as metals without a U in our tests, it told rightly whether a magnet has a net moment or is an antiferromagnet in 25 of 44, and gave moments to 32 of 38 that have no magnetic order. Its competing phases and elements may have used one too. Put on one zero, their energies agreed within 0.13 meV per atom in nine of ten, but about one magnetic run in fifty ended in another state."}, "notes": ["The moments are spins alone, and a site's is that within a sphere whose radius is about 0.4 of its atom's shortest bond. That holds only a third to three quarters of a 4d or 5d ion's spin.", "The values with spin–orbit coupling rest on a further run, with no atom moved and the spins started along c. All the others leave it out.", "Without a U, r²SCAN can turn an insulating oxide or halide with moments into a metal.", "The magnetic orders were compared without spin–orbit coupling, which is strong on Ir, and can change which is lowest.", "r²SCAN can give a metal moments that are too large, or that the real one lacks, and can choose the wrong order."], "caution": "Some of these results are doubtful; see the notes after them.", "structure": {"cell": {"a": 8.498}, "sites": [["Ba", "8c", 0.25, 0.25, 0.25], ["Bi", "4a", 0, 0, 0], ["Ir", "4b", 0.5, 0.5, 0.5], ["O", "24e", 0.2683, 0, 0]], "relaxed_in": "r²SCAN", "starting_structure": "a calculated one from the Materials Project"}, "values": {"magnetic_order": "ferromagnetic", "kind_of_order_is_decided_in_this_method": true, "net_moment_μB_per_formula_unit": 2.0, "magnetisation_T": 0.15, "site_moments_μB": {"Ir": 0.87, "O": 0.12}, "spin_polarisation_at_fermi_level_percent": -100, "whole_band_gap_of_the_insulating_spin_eV": 2.49, "with_spin_orbit": {"sizes_of_spin_moments_μB": {"Ir": 0.76}, "net_spin_moment_μB_per_formula_unit": 1.75}, "without_it_on_the_same_k_points": {"sizes_of_spin_moments_μB": {"Ir": 0.87}, "net_spin_moment_μB_per_formula_unit": 2.0}, "list_of_orders": [{"order": "parallel spins", "energy_meV_per_magnetic_atom": 0}, {"order": "spins opposed in 1/4 of the Ir–Ir pairs at 6.01 Å", "energy_meV_per_magnetic_atom": 7.0}, {"order": "spins opposed in half of the Ir–Ir pairs at 6.01 Å", "energy_meV_per_magnetic_atom": 15.5}, {"order": "spins opposed in 2/3 of the Ir–Ir pairs at 6.01 Å", "energy_meV_per_magnetic_atom": 43}]}, "ground_state": {"method": "r²SCAN", "program": "dft", "energy_above_hull_meV_per_atom": 26}, "notes_on_the_results": {"notes": ["By their coarse meshes of k-points, the list's energies can be several meV off.", "The polarisation is averaged over about 0.1 eV, and is negative since it favours the minority spin.", "Another structure of this formula, one from the Materials Project in space group P-1, lies 5 meV per atom below the crystal.", "This is the lowest state found from nine collinear starts. The list's distances and energies, per Ir, are from rougher runs with fewer k-points, on the structure relaxed from parallel spins. With the two compared states relaxed and with the full k-points, the best other state lies 5.5 meV per Ir higher. The list leaves out the state without moments, which lies at +321.", "The Ir ions lie on a symmetry axis and, by a rough count from the net moment, may have their d level partly filled. Uniform strains that split it led to no clearly lower state, but no run started from a Jahn–Teller distortion that alternates from ion to ion. So r²SCAN could have missed a gap that needs such a distortion, or an order of the orbitals or charges.", "It is a half-metal, with its gap in the majority spin.", "Spin–orbit coupling takes the ground state's density of states at the Fermi level from 0.41 to 0.18 per eV per atom."]}}